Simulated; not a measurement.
{"formula": "Ca4Al2Si2O11", "space_group": "C2", "property": "point defect", "of": {"defect": "Al vacancy"}, "method": {"name": "r²SCAN supercell at one k-point, searched from several starting structures in PBEsol, corrected for its size, and set against HSE06's band edges", "program": "VASP 6.6.1, with our DFT code for the band edges and the permittivity, and pydefect 0.10.1 for the correction", "known_error": "This sort of defect wasn't checked systematically, but donors' levels deeper than 0.1 eV were 0.4 eV from measured ones on average, and anion vacancies' 0.6 eV, and localised holes were up to 0.8 eV too deep; formation energies were 0.5 eV off for Schottky and Frenkel pairs, nearly all in halides, and a like calculation of neutral oxygen vacancies was 0.8 eV off."}, "notes": ["Charges from +3 to −3 were calculated, in a supercell of 76 atoms whose images lie 10.4 Å apart. There, at one mean-value k-point, away from Γ, VASP relaxed 65 defect structures with PBEsol, and then, with r²SCAN, the best at each charge that the defect held. A relaxation stops, often at its first step in the second functional, once it is predicted to gain under 4 meV more in the first or 8 meV in the second, and that gain is counted. One that runs out of steps may have up to 50 meV left. The size correction (after Kumagai and Oba) uses a static permittivity of 11.6 to 19.1 by axis.", "The remaining notes are on the crystal's structure and ground state.", "The gap in r²SCAN is typically 20 to 30% too narrow, by our tests."], "caution": "Some of these results are doubtful; see the notes after them.", "structure": {"cell": {"a": 9.146, "b": 5.206, "c": 9.125, "beta": 109.52}, "sites": [["Ca", "2a", 0, 0, 0], ["Ca", "2b", 0, 0.5685, 0.5], ["Ca", "4c", 0.2382, 0.5061, 0.2215], ["Al", "4c", 0.1277, 0.507, 0.8793], ["Si", "4c", 0.1095, 0.0157, 0.3389], ["O", "2a", 0, 0.5334, 0], ["O", "4c", 0.0163, 0.7931, 0.7535], ["O", "4c", 0.0203, 0.2893, 0.2812], ["O", "4c", 0.1662, 0.9541, 0.5193], ["O", "4c", 0.2249, 0.2251, 0.9906], ["O", "4c", 0.2483, 0.9957, 0.2622]], "relaxed_in": "r²SCAN", "starting_structure": "a calculated one from the Materials Cloud three-dimensional crystals database, as copied in the data set Massive Atomic Diversity"}, "values": {"host_band_gap_eV": 6.57, "stable_charges": [2, 1, -2, -3], "further_charges_may_be_stable": true, "transition_levels": [{"charges": "+2/+1", "above_valence_band_eV": 0.47, "below_conduction_band_eV": 6.1}, {"charges": "+1/-2", "above_valence_band_eV": null, "below_conduction_band_eV": null}, {"charges": "-2/-3", "above_valence_band_eV": 2.3, "below_conduction_band_eV": 4.27, "kind": "hole localised at the defect"}], "formation_energy_with_fermi_level_at_valence_band_top_eV": {"+2": 3.3, "+1": 3.77, "0": 5.12, "-1": 6.63, "-2": 7.64, "-3": 9.94}, "formation_energy_with_fermi_level_in_mid_gap_eV": 0.08, "growth_for_these_energies": {"favours_the_defect": "most", "chemical_potentials_from_elements_at_0_K_eV": {"Al": -6.64}, "in_equilibrium_with": ["the phases into which the crystal would decompose, in its place", "O₂ gas at 1000 K and 1 bar", "solid Ca₂SiO₄ from the Materials Project", "solid Ca₂Al₂SiO₇ from the Materials Project"]}, "opposite_growth": {"chemical_potentials_from_elements_at_0_K_eV": {"Al": -0.89}, "in_equilibrium_with": ["the phases into which the crystal would decompose, in its place", "elemental Si", "solid Ca₂SiO₄ from the Materials Project", "solid Ca₂Al₂SiO₇ from the Materials Project", "solid CaAl₂O₄ from the Materials Project"], "adds_to_formation_energy_eV": 5.75}, "unpaired_electrons": {"+2": 1, "+1": 0, "-2": 1, "-3": 0}, "capture_of_a_carrier": {"charge_before": -2, "captures": "electron", "zero_phonon_line_eV": 4.27, "relaxation_energy_eV": 1.45, "mean_phonon_energy_meV": 61, "huang_rhys_factor": 23.9, "classical_barrier_to_nonradiative_capture_eV": 1.37, "emission_peak_if_radiative_eV": 2.82, "emission_width_at_300_K_eV": 0.77}}, "ground_state": {"method": "r²SCAN", "program": "our DFT code", "energy_above_hull_meV_per_atom": 34, "magnetic_order": "none"}, "notes_on_the_results": {"notes": ["Aligned by the mean electrostatic potential, HSE06's valence-band top lies 0.82 eV below r²SCAN's, and its conduction-band bottom 0.19 eV above r²SCAN's, whose gap is 5.56 eV with the supercell's settings. Unless it is said below, a deep level stays put while those edges move, so its depth changes by that edge's shift.", "The level (+1/−2) isn't settled, since if the localised hole comes out too deep, it comes out too near the valence band. The crossing (+1/−3) doesn't depend on that, and lies 1.54 eV above the valence-band top. At the level (−2/−3) the hole is localised on a single O (one with 1 Al and 4 Ca neighbours). Its energy is taken from the orbital that it empties, in the distorted cell with that orbital filled, since r²SCAN would spread it out, and moves with the valence-band top from r²SCAN to HSE06.", "At a charge of −3, its 6 nearest O (at first 1.84 to 1.98 Å away) move about 0.15 Å outwards. At a charge of +1, one O atom nearby moves 1.5 Å towards the site, and then has 2 O at 1.45 to 1.49 Å. At a charge of +2, with one unpaired electron and 78% of the atoms' spin on three O, one O atom nearby moves 1.3 Å towards the site, and then has 2 O at 1.36 to 1.39 Å. At a charge of −2 the defect has the localised hole. 62% of its orbital is on one O, with 23% on another O nearby. The first O's bond to Al, of 1.77 Å, lengthens by 0.05 Å, and its 4 bonds to Ca, of 2.26 to 2.42 Å, lengthen by between 0.00 and 0.41 Å. The O moves 0.24 Å relative to those neighbours.", "At a charge of −1 it or the atoms near it can rearrange, but the best such structure that was found misses being stable by 0.29 eV where it comes nearest: one O atom nearby moves 1.1 Å, and then has 1 O at 1.49 Å.", "These energies put the crystal 34 meV per atom above its competing phases of other formulas, so it is taken as level with them, which narrows the chemical potentials' range or fixes them.", "At a charge of −2 the defect can capture an electron from the conduction-band bottom, which frees 4.27 eV. The atoms then move, by 2.8 amu^½ Å in mass-weighted distance, and give 1.45 eV to phonons, so the emission peaks at 2.82 eV. Of that relaxation, 0.43 eV is the correction for the cell's size, mostly for the ions' polarisation beyond it. The motion and its forces are only those within the cell. By the forces that set off that motion, the phonons' mean energy is 61 meV, and so the Huang–Rhys factor is 24. That makes the band 0.70 eV wide at half its height in the cold, and 0.77 eV at 300 K. The two states' parabolas cross 1.4 eV up, which is the classical barrier to capture without light. Any error in HSE06's gap passes into these energies. Stiff modes rule the phonons' mean energy, so the Huang–Rhys factor is a lower bound. The electron is taken from its band's edge, though by this method it first traps itself in this crystal, by 0.67 eV, which would lower the zero-phonon line by as much. In our tests in GaN, this method's emission peaks were 0.15 to 0.9 eV too low.", "At a charge of +1 and −1 at least one starting structure didn't settle, or rearranged the whole cell, and is left out. At a charge of −1 or above, the vacancy's holes can bond the anions around it in many ways. So further starting structures brought those anions together, or moved one towards the empty site. The most promising new structures, if any, were also relaxed in r²SCAN, and count where it finds them clearly lower. A still lower one isn't ruled out.", "These further numbers aren't settled. A state at a charge of +3 isn't counted, since this method can't put a further, loosely held hole on the same footing as the trapped first one. If it is counted, then by r²SCAN's own states, at +3, +2, +1, 0, −1, −2 and −3, without the trapped one, (+3/+2) lies 0.23 eV above the valence-band top.", "By this method a hole also traps itself in the perfect crystal, by 0.83 eV, so no more than the rest of its depth binds it to the defect.", "These numbers aren't settled, and are only for information. Counted from the valence-band top, the runs put the level (+1/−2) at 1.29 eV.", "O₂ is taken as no richer than at 1000 K and 1 bar, and all else is at 0 K. With the Fermi level less than 3.26 eV below the conduction-band bottom its energy is below zero, so it would form until it had pushed the Fermi level back.", "The size correction reaches 1.8 eV, so the energy at a charge of −3 is less sure. The level (+2/+1) lies inside r²SCAN's own valence band, and would leave the gap if it moved with that edge to HSE06's. By this method, the last hole at a charge of +2 is bound hardly more deeply, if at all, than one that traps itself in the perfect crystal, which gains 0.83 eV with its self-interaction avoided. So it may belong or pass to the host, and that charge may not be stable. Only the nearest neighbours are listed, so longer bonds may be left out. HSE06 often makes so wide a gap too narrow, by a few tenths of an eV or, in the widest, by over 2 eV, so levels may lie further from one edge or both than is given, and one just inside the true gap may be missed. The edges' error also passes into the formation energies of charged states, and of those with a shallow or localised carrier."]}, "run_times": {"this_property": ["Our DFT code, r²SCAN single point (19 atoms, 64 k-points): 16 s on 4 vCPUs (AMD EPYC).", "Our DFT code, HSE06 single point with band energies (19 atoms, 24 k-points, bands at 1 k-point): 52 s on 16 vCPUs (AMD EPYC).", "Our DFT code, r²SCAN single point with band energies (19 atoms, 98 k-points, bands at 4 k-points): 20 s on 4 vCPUs (AMD EPYC).", "Our DFT code, r²SCAN DFPT Γ-point phonons, permittivity and Born charges with their ground state (19 atoms, 64 k-points, further k-points of its own for the field's response): 36 s on 16 vCPUs (AMD EPYC).", "pydefect, finite-size charge corrections, 82 runs: 2 to 5 s each on 4 vCPUs, summing to 3.7 min.", "Its runs, timed or not, include those on the perfect crystal, and any on an element, but not those behind its hull of competing phases."]}}